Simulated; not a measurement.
{"formula": "CdSbS2Br", "space_group": "C2/m", "property": "electric field gradients and quadrupole couplings", "method": {"name": "r²SCAN", "program": "dft", "known_error": "In our tests on 74 crystals, 83 quadrupole couplings of various elements lay typically 10% from the measured ones, and within 25% four times in five, though small ones can be far off."}, "notes": ["The gradients are for atoms at rest. Vzz is the tensor's principal value of largest size. A coupling is the size of eQVzz/h, for the isotope's tabulated quadrupole moment Q (Stone, IAEA, INDC(NDS)-0833, 2021). A site's number counts its element's sites in the structure's order.", "Spin–orbit coupling is left out, which can move the gradients at and beside Sb. In our tests it moved some heavy elements' by next to nothing, and Bi's in Bi₂Se₃ by over half.", "The remaining notes are on the crystal's structure and ground state.", "The gap in r²SCAN is typically 20 to 30% too narrow, by our tests."], "values": {"sites": {"Cd1": {"Vzz_1e21_V_per_m2": -7.36, "asymmetry": 0.11}, "Cd2": {"Vzz_1e21_V_per_m2": 3.38, "asymmetry": 0.19}, "Sb": {"Vzz_1e21_V_per_m2": -23.4, "asymmetry": 0.09, "isotope": "121Sb", "quadrupole_coupling_size_MHz": 308, "highest_NQR_line_MHz": 92.2}, "S1": {"Vzz_1e21_V_per_m2": -6.83, "asymmetry": 0.52, "isotope": "33S", "quadrupole_coupling_size_MHz": 11.5, "highest_NQR_line_MHz": 5.99}, "S2": {"Vzz_1e21_V_per_m2": 8.92, "asymmetry": 0.22, "isotope": "33S", "quadrupole_coupling_size_MHz": 15.0, "highest_NQR_line_MHz": 7.55}, "Br": {"Vzz_1e21_V_per_m2": -15.8, "asymmetry": 0.08, "Vzz_axis": "at 85° to its shortest bond (to Cd)", "isotope": "79Br", "quadrupole_coupling_size_MHz": 118, "highest_NQR_line_MHz": 59.2}}}, "structure": {"cell": {"a": 13.068, "b": 3.941, "c": 9.822, "beta": 91.62}, "sites": [["Cd", "2a", 0, 0, 0], ["Cd", "2c", 0, 0, 0.5], ["Sb", "4i", 0.2886, 0, 0.1847], ["S", "4i", 0.0839, 0, 0.7609], ["S", "4i", 0.3548, 0, 0.9505], ["Br", "4i", 0.3662, 0, 0.5741]], "relaxed_in": "r²SCAN", "starting_structure": "a measured one from the Crystallography Open Database"}, "ground_state": {"method": "r²SCAN", "program": "dft", "energy_above_hull_meV_per_atom": 0, "magnetic_order": "none"}, "notes_on_the_results": {"notes": ["By Löwdin's projections, Br's p orbital along the axis of Vzz holds 1.95 electrons, and the two across it 1.84 each on average. These counts move charge from anions to cations, so they compare only between sites with like neighbours, and to about 0.03 electron. In our tests an imbalance of under 0.2 electron followed the gradient poorly."]}, "run_times": {"this_property": ["r²SCAN single point with electric field gradients (10 atoms, 160 k-points): 14 s on 4 vCPUs (AMD EPYC).", "r²SCAN single point (10 atoms, 160 k-points): 24 s on 4 vCPUs (AMD EPYC).", "Together these used 2.5 vCPU-minutes."]}}